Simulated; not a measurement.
{"formula": "MgCd7Te8", "space_group": "F-43m", "property": "point defect", "of": {"defect": "N on Te's site", "site": ["Te", "16e", 0.1236, 0.1236, 0.1236]}, "method": {"name": "r²SCAN+rVV10 supercell at one k-point, searched from several starting structures in PBEsol, corrected for its size, and set against HSE06's band edges", "program": "VASP 6.6.1, with our DFT code for the band edges and the permittivity, and pydefect 0.10.1 for the correction", "known_error": "Twenty-four acceptors' levels were 0.26 eV from measured ones on average, and mostly too deep; formation energies were 0.5 eV off for Schottky and Frenkel pairs, nearly all in halides, and a like calculation of neutral oxygen vacancies was 0.8 eV off."}, "notes": ["Charges from +1 to −1 were calculated, in a supercell of 64 atoms whose images lie 13.0 Å apart. There, at one mean-value k-point, away from Γ, VASP relaxed nine defect structures with PBEsol, and then, with r²SCAN+rVV10, the best at each charge that the defect held. A relaxation stops, often at its first step in the second functional, once it is predicted to gain under 4 meV more in the first or 8 meV in the second, and that gain is counted. One that runs out of steps may have up to 50 meV left. The size correction (after Kumagai and Oba) uses a static permittivity of 9.9. Of two sites it is on the one that is lowest at a charge of −1, by 0.39 eV in PBEsol. Its other charges were started only there, and on another site its levels may differ.", "N₂ is taken as no richer than at 1000 K and 1 bar, and all else is at 0 K.", "Only the nearest neighbours are listed, so longer bonds may be left out.", "The remaining notes are on the crystal's structure and ground state.", "The gap in r²SCAN+rVV10 is typically 20 to 30% too narrow, by our tests.", "With spin–orbit coupling a gap in r²SCAN+rVV10 is usually too narrow, so it needn't be nearer the real one than the gap without."], "caution": "The crystal's structure or ground state is in some doubt; see the notes after the results.", "structure": {"cell": {"a": 13.013}, "sites": [["Mg", "4a", 0, 0, 0], ["Cd", "4b", 0.5, 0.5, 0.5], ["Cd", "24g", 0.0007, 0.25, 0.25], ["Te", "16e", 0.1236, 0.1236, 0.1236], ["Te", "16e", 0.625, 0.625, 0.625]], "relaxed_in": "r²SCAN+rVV10", "starting_structure": "an ordered model of a disordered alloy, made by putting other elements into a structure from the Materials Project or the Crystallography Open Database and relaxing it with the learned potential PET-OMat"}, "values": {"host_band_gap_eV": 1.76, "stable_charges": [0, -1], "transition_levels": [{"charges": "0/-1", "above_valence_band_eV": 0.09, "below_conduction_band_eV": 1.67, "kind": "shallow acceptor"}], "formation_energy_with_fermi_level_at_valence_band_top_eV": {"+1": 3.7, "0": 3.3, "-1": 3.39}, "formation_energy_with_fermi_level_in_mid_gap_eV": 2.51, "growth_for_these_energies": {"favours_the_defect": "most", "chemical_potentials_from_elements_at_0_K_eV": {"N": -1.03, "Te": -1.03}, "in_equilibrium_with": ["elemental Cd", "N₂ gas at 1000 K and 1 bar", "solid MgTe from the Materials Project"]}}, "ground_state": {"method": "r²SCAN+rVV10", "program": "our DFT code", "energy_above_hull_meV_per_atom": 1, "magnetic_order": "none"}, "notes_on_the_results": {"notes": ["Aligned by the mean electrostatic potential, HSE06's valence-band top lies 0.23 eV below r²SCAN+rVV10's, and its conduction-band bottom 0.17 eV above r²SCAN+rVV10's, whose gap is 1.36 eV with the supercell's settings. These values leave out spin–orbit coupling, which narrows the ground state's gap by 0.26 eV. Unless it is said below, a deep level stays put while those edges move, so its depth changes by that edge's shift.", "The level (0/−1) is shallow: no deeper state of its hole was found by a search that began in PBEsol, and a hydrogen-like model with a calculated band mass of 0.66 free-electron masses binds it by roughly 0.091 eV. No positive state was found to be stable in the gap (though the crossing (+1/−1) lies only 0.16 eV inside the valence band).", "At a charge of −1, it has 1 Mg at 2.02 Å and 3 Cd at 2.20 Å, where Te had 1 Mg at 2.79 Å and 3 Cd at 2.82 Å.", "At a charge of +1 it or the atoms near it can rearrange, but the best such structure that was found misses being stable by 0.40 eV where it comes nearest: it has 1 Mg at 2.06 Å, 1 Te at 2.15 Å and 2 Cd at 2.27 Å, where Te had 1 Mg at 2.79 Å and 3 Cd at 2.82 Å, and lies 1.4 Å off the site, and one Te atom has moved 1.1 Å towards the defect's site.", "These energies put the crystal 1 meV per atom above its competing phases of other formulas, which is within the functional's error, so it is taken as level with them, which narrows the chemical potentials' range or fixes them.", "The remaining notes are on the crystal's structure and ground state.", "The ground state's band edges weren't searched for again with spin–orbit coupling, so its gap with that may be too wide."]}, "run_times": {"this_property": ["Our DFT code, r²SCAN single point, 2 runs (16 atoms): 9 s (16 k-points) and 15 s (4×4×4 k-mesh) on 4 vCPUs (AMD EPYC).", "Our DFT code, r²SCAN single point with band energies, 3 runs (16 atoms): from 10 s (16 k-points, bands at 2 k-points) to 31 s (16 k-points, bands at 22 k-points) on 4 vCPUs, summing to 62 s.", "Our DFT code, HSE06 single point (16 atoms, 3×3×3 k-mesh): 90 s on 16 vCPUs (AMD EPYC).", "Our DFT code, r²SCAN DFPT Γ-point phonons, permittivity and Born charges with their ground state (16 atoms, 4×4×4 k-mesh, 4×4×4 k-mesh for the density and further k-points of its own for the field's response): 2.1 min on 16 vCPUs (AMD EPYC).", "pydefect, finite-size charge corrections, 8 runs: 2 to 3 s each on 4 vCPUs (AMD EPYC), summing to 19 s.", "Its runs, timed or not, include those on the perfect crystal, and any on an element, but not those behind its hull of competing phases."]}}